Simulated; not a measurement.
{"formula": "Ag6Si2O7", "space_group": "P2_1", "property": "effective masses", "method": {"name": "r²SCAN without spin–orbit coupling or phonons, as the bare bands' conductivity masses, averaged over each edge's carriers at 300 K", "program": "The DFT code and BoltzTraP2 26.3.1"}, "notes": ["A carrier's mass is the harmonic mean over directions.", "The distance to the next band is the least at one k-point, among the states within 0.1 eV of the edge.", "A density-of-states mass gives the effective density of states at 300 K, and can lie under the conductivity mass where a band isn't parabolic.", "Coordinates of k are in the reciprocal axes of the conventional cell.", "The remaining notes are on the crystal's structure and ground state.", "r²SCAN puts Cu's and Ag's filled d levels too high, so such a compound's gap is typically 0.8 to 1.5 eV too narrow, and can close."], "caution": "Some of these results are doubtful; see the notes after them.", "values": {"electron_mass_mₑ": 0.59, "electron_masses_by_direction_mₑ": {"along b": 0.52, "at 18° from the normal to the ab plane": 0.53, "at 18° from a": 0.8}, "electron_density_of_states_mass_mₑ": 0.59, "effective_density_of_conduction_states_at_300_K_per_cm3": 1.1e+19, "conduction_bottom_at": "Γ", "distance_to_the_next_conduction_band_eV": 0.4, "hole_mass_mₑ": 4.1, "hole_masses_by_direction_mₑ": {"along a": 2.4, "along b": 4.5, "normal to the ab plane": 11}, "hole_density_of_states_mass_mₑ": 3.1, "effective_density_of_valence_states_at_300_K_per_cm3": 1.4e+20, "valence_top_at": "zone-boundary point k = (0.5, 0, −0.5)", "distance_to_the_next_valence_band_eV": 0.0}, "structure": {"cell": {"a": 5.327, "b": 9.839, "c": 15.815, "beta": 90.44}, "sites": [["Ag", "2a", 0.1747, -0.0139, 0.0748], ["Ag", "2a", 0.2729, 0.0109, 0.8037], ["Ag", "2a", 0.2738, 0.0311, 0.2929], ["Ag", "2a", 0.293, 0.24, 0.9835], ["Ag", "2a", 0.2656, 0.2949, 0.6606], ["Ag", "2a", 0.2908, 0.2762, 0.452], ["Ag", "2a", 0.2826, 0.0053, 0.5748], ["Ag", "2a", 0.2933, 0.292, 0.1888], ["Ag", "2a", 0.268, 0.4951, 0.3251], ["Ag", "2a", 0.2737, 0.7963, 0.9165], ["Ag", "2a", 0.2937, 0.8311, 0.4264], ["Ag", "2a", 0.3061, 0.5, 0.8243], ["Si", "2a", 0.2326, 0.7445, 0.6938], ["Si", "2a", 0.2475, 0.5428, 0.0647], ["Si", "2a", 0.2338, 0.5614, 0.5354], ["Si", "2a", 0.2843, 0.7555, 0.1995], ["O", "2a", 0.082, 0.8481, 0.2489], ["O", "2a", 0.1207, 0.4096, 0.5514], ["O", "2a", 0.1441, 0.3871, 0.0773], ["O", "2a", 0.1361, 0.6351, 0.1443], ["O", "2a", 0.139, 0.9029, 0.6857], ["O", "2a", 0.1167, 0.6786, 0.7788], ["O", "2a", 0.1236, 0.6621, 0.6106], ["O", "2a", 0.1331, 0.602, 0.9768], ["O", "2a", 0.137, 0.6204, 0.4453], ["O", "2a", 0.4589, 0.0571, 0.456], ["O", "2a", 0.4466, 0.0445, 0.9329], ["O", "2a", 0.459, 0.2358, 0.3093], ["O", "2a", 0.4415, 0.8457, 0.1297], ["O", "2a", 0.4764, 0.677, 0.2637]], "relaxed_in": "r²SCAN", "starting_structure": "a measured one from the Crystallography Open Database"}, "ground_state": {"method": "r²SCAN", "program": "dft", "energy_above_hull_meV_per_atom": 20, "magnetic_order": "none"}, "notes_on_the_results": {"notes": ["The gap of these bands, 0.57 eV, is well under HSE06's with spin–orbit coupling, 1.48, so their edges may be other states than the real ones, or have other shapes.", "The remaining notes are on the crystal's structure and ground state.", "The crystal's relaxation moved far from the starting structure."], "on_the_method": {"known_error": "We have no test on bands as narrow as its holes', whose masses depend strongly on the functional, and whose real carriers often hop as small polarons."}}, "run_times": {"this_property": ["r²SCAN single point with band energies, 8 runs (60 atoms, 30 k-points): from 75 s (bands at 12 k-points) to 8.5 min (bands at 160 k-points) on 16 vCPUs (Intel Xeon), summing to 48 min.", "BoltzTraP2, band interpolation and Boltzmann transport (60 atoms, 9 bands, 343 irreducible k-points): 10 s on 4 vCPUs (AMD EPYC).", "Together these used 13 vCPU-hours."]}}